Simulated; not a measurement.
{"film": "ZrSi2", "face": "ZrSi₂(021)", "precursor": "Zr(CH3O)(MeCp)2(CH3)", "co_reactants": ["SiH2Cl2"], "abbreviations": {"MeCpH": "1-methylcyclopentadiene, C6H8", "MeCp": "methylcyclopentadienyl, C6H7"}, "about": "A calculated cycle of thermal atomic layer deposition (ALD), in growth on one face of the film itself, so it says nothing of nucleation on another material. Its values are calculated, and use a measurement only where they say so. The precursor and the process may never have been tried, and volatility wasn't calculated. * marks an adsorbed species, (g) a gas and (s) a solid. Formulas show which atoms are joined, and no multiple bonds.", "caveat": "In rev-vdW-DF2's tests of this slab with Cl, CO and an adatom, a finer k-mesh than the energies' moved an energy of adsorption by up to 0.02 eV (1.3%), a wider cell (where the site was the same) by 0.03 eV (2.3%), and more held layers by 0.10 eV (7.1%), where the percentages are of those energies' mean size. By rev-vdW-DF2's static energies this ending would take up more Si even at the film's Si-poor limit, so a lone fragment here binds to a face that would probably be partly covered.", "series": ["Thermal ALD on ZrSi₂(021) with SiH2Cl2, in which the metal's precursor changes", "Thermal ALD on ZrSi₂(021) from Zr(CH3O)(MeCp)2(CH3), in which the co-reactant changes", "Thermal ALD from Zr(CH3O)(MeCp)2(CH3) and SiH2Cl2, in which the film or its face changes"], "conditions": "Zr(CH3O)(MeCp)2(CH3) at 10 Pa for 2 s, then SiH2Cl2 at 100 Pa for 10 s, each followed by 5 s in vacuum.", "method": {"slab": "The slab was cut from the crystal at rev-vdW-DF2's lattice (a = 3.698, b = 14.789, c = 3.674 Å), and is 8.9 Å thick, with its lowest 56% of atoms held and Si outermost. In rev-vdW-DF2 it had the lowest surface energy, by only 2.8%, of 36 endings of 9 low-index faces that aren't polar, each in its smallest cell, at chemical potentials midway between those of the film's equilibria with its two neighbouring solids.", "dft": "Plane-wave PAW DFT in our DFT code. Each adsorbed fragment and each step was calculated alone on a slab about 11 to 14 Å wide. Learned potentials proposed poses and paths, and rev-vdW-DF2 gave the structures and the adsorbates' harmonic vibrations. r²SCAN+rVV10, optB88-vdW and RPBE are single points on those. optB88-vdW is close kin to rev-vdW-DF2, so their agreement shows little. RPBE has no dispersion, and can leave a molecule unbound on those structures, which acts as a false barrier to its landing, so its kinetics means little for bulky precursors.", "network": "The steps were listed by rule: the loss of each ligand, the scissions of small fragments, chosen transfers of H and of ligands, and the ways to volatile products. A step outside that list may be faster. A metal complex or silane that any of our cycles doses is taken only in the pose in which it lands, even where a step makes it on the face. Some have a form that is lower by 0.2 to about 2 eV, so such a step can be far too slow. A larger ligand breaks down only by the one or two routes that a rough search with the learned potential PET-MAD found easiest, and takes H in one order. That choice matters: for one Ru precursor, adding other cycles' carbon fragments cut the growth 7 to 600 times, and the precursor's own deposition thousands of times.", "rates": "Harmonic transition-state theory, on the adsorbates' own modes less a saddle's lowest, with those under 50 cm⁻¹ raised to that, and ideal gases with their full entropy. There's no tunnelling, and equivalent paths count once. Diffusion and a molecule's landing in its adsorbed state are assumed to have no barrier. An atom joins or leaves a solid, with no barrier, as a bare adatom. On a flat face a lone one usually lies well above the solid, so the last ligand may leave more easily at a real step or island. A metal atom can also do so with one of the face's O, as at a kink, and in a further run with one halogen. Either can give etching, which may or may not be real. Where DFT's layers of a compound film's own elements, or of Al or Zn, gather into islands, atoms also pass straight between those and the solids, which can speed etching as well as growth, though a step's values are a lone adatom's. Other atoms first have to leave theirs.", "simulation": "Our own mean-field rate equations, with 15 sites a nm² and nothing fitted to measurements, ran from the clean face for up to 100 cycles. Residues can go on building up for thousands, so even a growth that isn't marked as still changing may later fall, or stop. By-products never return, one with a metal, Si or B but no C or H leaves no faster than its vapour pressure in that functional allows (where it isn't also a reactant, and the calculated solids and 100 Pa of O2 can make it up; RPBE's is often many powers of ten above the others', and can give false etching), and the face keeps its structure. In a cycle, residues stay on top and block the face, and a solid that their chemical potentials favour is only noted. The precursor was also run by itself, on the steps that all its cycles on this face share, and once more with its metal's carbides, nitrides, oxides and phosphides free to grow and one atomic layer of the film within reach. Any carbon of its own can also become graphite, with no barrier, in a third such run, and in no other. In those three its own O, and its N except on a nitride, are crowded as its other fragments are. No other solid has a surface of its own, so the model can miss the growth of an oxide that ends a real window. The cycles ended sooner only where they repeated exactly, or were very slow to integrate. Any others are marked as still changing if their deposit varied by over 5% plus 0.005 atoms a nm² in the last 30, unless they swing. A swing's mean can depend on the time steps. The metal and each calculated compound of the film's two elements can grow, with no barrier to nucleation or to mixing, though a bare metal atom reaches a compound only through its pure solid, and one atomic layer of the earlier film can react in each cycle, or in the whole of a reactant's run by itself. Many windows rest on that depth. Si or B that nothing takes up stays adsorbed, so its dose limits itself by assumption. Bare foreign adatoms that are under 1e-20 a site name no solid, unless the face also holds islands of them, or bare carbon chains.", "crowding": "A fragment's binding weakens as in DFT's layers of it, or of one with the same two or more atoms other than H, and steeply beyond the densest, which a small cell can make too sharp for a large ligand. Any other, and NH3, is raised by the layer's spreading pressure times its van der Waals footprint, and if it's volatile by at most its binding. Any attraction in DFT's layers is left out, unless single atoms gather into islands. A gas with a calculated vapour pressure counts as volatile above 1e-4 Pa, a sharp switch that can itself start or stop the growth. Only this cycle's own layers lend their curves, so another cycle on this face may crowd the same fragment differently. A molecule that may lie on top of the layer takes almost no room, so one that evaporates slowly can pile up past a layer. A metal complex's saddle is raised as its reactants are, and any other by the mean of its two sides. There are no hydrogen bonds between unlike species, so NH3 and H2O are hindered too much. In 5678 of our rev-vdW-DF2 calculations of a fragment or a saddle in a layer of another, made after this rule was chosen, the mean rise was 0.52 eV, and 0.80 eV by this rule, whose mean error was 0.50 eV (77% of the rises' mean size). 40% of those layers were of O, CO, Cl or F, and 75% on pure metals. A full layer can jam, since a step's products need their whole size in it, which can give a false lack of growth. Growth can be very sensitive to those sizes: making one residue 7% smaller cut one cycle's a hundredfold, and giving fragments that differ only in H their own sizes, in place of one, moved some onsets by over 200 K, in several functionals alike. The model also assumes that H crowds only H, that bare metal atoms crowd only each other, that a co-reactant's own O, N, halogen, Si, B, Al or Zn species crowd only each other (but for O beside a halide or oxide precursor), and that all the rest crowd each other. In DFT's layers those groups do crowd each other. The assumption stands in for a real layer's defects and for reactions on top of it, so the groups' amounts can add up to more than a real face holds. One further run has a single group. Where a layer was calculated in two cells, and its lone fragment binds more strongly in the wider one than in the narrower, that gain is left out, as is any smaller repulsion."}, "checks_against_measurements": ["This model missed our pass mark against published processes (70% of each outcome right, and temperatures within 50 K, better than guessing their median and 75% in order). So did an earlier version, whose cases guided its changes. It ran at its own doses, on flat faces, and is fitted to no case, but wasn't built blind to any. Growth counted, self-limited or not, at any temperature that the paper tried, unless one foreign solid stayed favoured. The figures are rev-vdW-DF2's. Its new cases are too few for a pass. Of 6 processes that grew the metal, it grew it in 3, but all of those are just old cases with one more dose. In 6 that grew an oxide or a nitride, it grew no metal, but nothing else either. For 7 precursors, its temperatures of decomposition were a mean 219 K from the published ones (42% of the absolute temperature; +162 K with its sign), or 120 K (23%; +40 K) if their carbon can become graphite, against 85 K for guessing their median. Many of the published ones are only upper bounds, and one is disputed. On the old cases, which are no test of the changes, it grew the metal in 19 of the 24 that did (RPBE in 4, and rev-vdW-DF2 in 2 if every adsorbate crowds every other), and wrongly in 3 of the 11 that didn't. It was off by 78 K (16%; +58 K) in 18 lowest reported temperatures of growth, against 47 K for guessing, and by 267 K (50%; +255 K) in 8 of decomposition, or 126 K (24%; +37 K) with graphite, against 86 K. Temperatures outside 50 to 650 °C count as those ends, and without graphite 9 of the 15 precursors didn't decompose below 650 °C. Most of the processes that grew the metal burn the ligands of Ru, Rh or Ir, and none confirms the model's growth from a chloride, or of a silicide or an aluminide.", "The model also missed our pass mark on published processes for Co, Cu, Ni, Pt, W and four nitrides, with no silicide or aluminide among them. They were listed beforehand, but the model was then changed after runs on closely related cycles, and a few weren't calculated. In rev-vdW-DF2 it grew the metal in 13 of 15 that did (7 if every adsorbate crowds every other, and 4 in RPBE), though two of those were only a Cu precursor's own decomposition. The count stayed at 13 until more of nitrogen's steps were added, which made it 14, but that came after these results had been seen, so the gain is no test. It grew the metal in just 2 of 12 more that had been set aside as poorer tests. It grew a conducting nitride in 2 of 10 that did, and only from 450 °C. Of 28 that gave an oxide, another nitride or nothing, it wrongly grew the conductor in 11 (4 with that crowding), and nothing in 14. With O₂ or O₃ as the only co-reactant, all 12 processes of Co, Cu, Ni and W really gave oxides, but it gave the metal in 7. It was off by a mean 122 K (23% of the absolute temperature; +89 K with its sign) in 11 lowest reported temperatures of growth, most of all on the nitrides, against 79 K for guessing their median. In 11 temperatures of decomposition, many only bounds and none on Cu or Ni, it was off by 264 K (51%; +264 K), or 135 K (26%; +84 K) with graphite, against 66 K. Those figures count as 650 °C the 2 that didn't grow below that, and the 7 that didn't decompose (1 with graphite).", "Against the tabulated enthalpies of 26 whole reactions of 12 precursors (halides, carbonyls and RuO₄), for each molecule of precursor, the mean absolute error was 1.57 eV (47% of the mean size) in rev-vdW-DF2, 1.59 (47%) in r²SCAN+rVV10, 1.94 (57%) in optB88-vdW and 1.76 (52%) in RPBE. Every one was too far uphill in every method, so the methods' spread doesn't show this error. VASP repeated three of them in all but RPBE, and was a further 0.05 to 0.36 eV uphill (2% to 13% of the error). In rev-vdW-DF2, 93 differences between them of over 0.3 eV (5.1 on average) were 15% off, and 95% had the right sign. So rev-vdW-DF2 missed our pass mark (0.5 eV and 15%). For 3 that burn two precursors' ligands, the mean absolute error was 5.53 eV (8.9% of the mean size) in rev-vdW-DF2, 4.46 (7.1%) in r²SCAN+rVV10, 5.67 (9.1%) in optB88-vdW and 4.88 (7.8%) in RPBE. So rev-vdW-DF2 missed our pass mark (the same).", "Against 15 barriers of small molecules on Ru, Rh, Ir and NiAl, derived from measurements (three are those of functionals that match molecular beams, one of them RPBE), the mean absolute error was 0.41 eV (46% of the mean size) in rev-vdW-DF2, 0.50 (55%) in r²SCAN+rVV10, 0.35 (39%) in optB88-vdW and 0.16 (18%) in RPBE. On average rev-vdW-DF2 put the 7 from the gas 0.56 eV (77%) too low, the 5 splittings on the surface 0.29 eV (31%) too low and the 3 recombinations 0.28 eV (22%) too high. In rev-vdW-DF2, 29 differences between them of over 0.2 eV (0.87 on average) were 58% off, and 86% had the right sign. So rev-vdW-DF2 missed our pass mark (0.2 eV and 25%, with differences under 50% off and 85% right in sign). RPBE met it. Trends between faces are barely tested. No measured case had a halogen, a precursor or a large ligand, or was on Mo or a silicide.", "Against 9 binding energies of H, O and small molecules on Ru, Rh and Ir, derived from measurements, the mean absolute error was 0.33 eV (29% of the mean size) in rev-vdW-DF2, 0.49 (43%) in r²SCAN+rVV10, 0.33 (29%) in optB88-vdW and 0.29 (25%) in RPBE. In rev-vdW-DF2, all of them were too strong. RPBE's error is mostly that of NH₃ and two alkanes, which it binds too weakly or not at all. In rev-vdW-DF2, 7 differences between them of over 0.2 eV (0.61 on average) were 25% off, and 100% had the right sign. So rev-vdW-DF2 missed our pass mark (0.2 eV and 25%, with differences under 50% off and 85% right in sign). Trends between faces are barely tested. No measured case had a halogen, a precursor or a large ligand, or was on Mo or a compound."], "this_network": {"fragments": 120, "steps": {"with a saddle": 174, "with no saddle on their lowest proposed path": 3, "with an estimated top": 8, "dropped, since a fragment of theirs falls apart by itself": 1, "left out for want of a value": 1}, "layers": 17, "left_out": ["Zr(MeCp)* → Zr* + (MeCp)*"]}, "how_steps_are_given": "Each functional's list is the reaction energy and the barrier (electronic, in eV), and log10 of the rate constant per second at 200, 300 and 400 °C. All are for the bare face, and count from reactants that lie apart, so crowding changes them. A rate is the constant times each reactant's coverage, and a landing's is for one site at its dose's pressure. The bonds and the prefactor are rev-vdW-DF2's, and the prefactor goes with the electronic barrier at 300 °C. The lists of fastest steps rank only scissions, chosen transfers and desorption, and not additions or most other reverse steps, which may be faster.", "cycle": {"simulation": "rev-vdW-DF2's at 400 °C", "outcome": "no growth of ZrSi2, with solid C favoured", "route": "A closed route for one unit of film, which doesn't run at any useful rate. It's pieced together from the commonest steps in any of that simulation's cycles, with a preference for taking up a co-reactant and for ordinary by-products.", "net": {"reaction": "Zr(CH3O)(MeCp)2(CH3)(g) + 2 SiH2Cl2(g) → ZrSi2(s) + MeCpH(g) + cyclo[C(CH2)CHCHCHCH](g) + 1/2 C2H4(g) + HCHO(g) + H2(g) + 4 HCl(g)", "electronic energy, and free energy at 200, 300 and 400 °C with each gas at 1 bar, in eV": {"rev-vdW-DF2": [7.38, 3.38, 2.65, 1.91], "r²SCAN+rVV10": [8.28, 4.27, 3.54, 2.81], "optB88-vdW": [7.88, 3.87, 3.14, 2.41], "RPBE": [6.54, 2.54, 1.81, 1.07]}, "agreement": "The functionals agree on the sign at 300 °C, where they differ by up to 1.73 eV, or 62% of its mean size."}, "doses": [{"dose": "Zr(CH3O)(MeCp)2(CH3)", "sum": "Zr(CH3O)(MeCp)2(CH3)(g) → Zr(cyclo[C(CH2)CHCHCHCH])* + MeCpH(g) + 1/2 C2H4(g) + HCHO(g) + H2(g)", "steps": [{"step": "Zr(CH3O)(MeCp)2(CH3)(g) → Zr(CH3O)(MeCp)2(CH3)*", "rev-vdW-DF2": [-1.42, 0.0, 3.7, 3.6, 3.6], "r²SCAN+rVV10": [-1.62, 0.0, 3.7, 3.6, 3.6], "optB88-vdW": [-1.5, 0.0, 3.7, 3.6, 3.6], "RPBE": [0.06, 0.06, -4.2, -3.9, -3.6]}, {"step": "Zr(CH3O)(MeCp)2(CH3)* → Zr(CH3O)(MeCp)2* + CH3*", "note": "Its top isn't a converged saddle, but is held where a learned potential's was.", "rev-vdW-DF2": [-1.16, 0.29, 10.9, 11.4, 11.8], "r²SCAN+rVV10": [-1.2, 0.37, 10.1, 10.7, 11.2], "optB88-vdW": [-1.1, 0.25, 11.3, 11.8, 12.1], "RPBE": [-0.54, 0.01, 13.0, 13.1, 13.1], "log10_prefactor": 14.0}, {"step": "Zr(CH3O)(MeCp)2* → Zr(CH3O)(MeCp)* + (MeCp)*", "rev-vdW-DF2": [-0.62, 1.13, 1.7, 3.7, 5.1], "r²SCAN+rVV10": [-0.62, 1.19, 1.1, 3.2, 4.6], "optB88-vdW": [-0.52, 1.13, 1.7, 3.7, 5.1], "RPBE": [-0.44, 1.3, -0.1, 2.2, 3.8], "bonds_at_the_saddle": "Zr–C 2.61 Å", "log10_prefactor": 13.6}, {"step": "Zr(CH3O)(MeCp)* → Zr(MeCp)* + CH3O*", "rev-vdW-DF2": [-0.3, 0.69, 5.9, 7.2, 8.1], "r²SCAN+rVV10": [-0.36, 0.7, 5.8, 7.1, 8.0], "optB88-vdW": [-0.28, 0.69, 6.0, 7.2, 8.1], "RPBE": [-0.42, 0.45, 8.6, 9.4, 10.0], "bonds_at_the_saddle": "Zr–O 2.96 Å", "log10_prefactor": 13.3}, {"step": "Zr(MeCp)* → Zr(cyclo[C(CH2)CHCHCHCH])* + H*", "rev-vdW-DF2": [-0.11, 1.21, 1.3, 3.3, 4.7], "r²SCAN+rVV10": [-0.2, 1.31, 0.3, 2.4, 3.9], "optB88-vdW": [-0.06, 1.27, 0.7, 2.8, 4.3], "RPBE": [0.04, 1.4, -0.8, 1.6, 3.2], "bonds_at_the_saddle": "C–H 1.86 Å", "log10_prefactor": 13.9}, {"step": "CH3O* → HCHO* + H*", "rev-vdW-DF2": [0.39, 1.63, -3.5, -0.8, 1.1], "r²SCAN+rVV10": [0.4, 1.74, -4.7, -1.7, 0.3], "optB88-vdW": [0.4, 1.7, -4.3, -1.4, 0.6], "RPBE": [0.45, 1.81, -5.4, -2.3, -0.2], "bonds_at_the_saddle": "C–H 1.76 Å", "log10_prefactor": 13.5}, {"step": "HCHO* → HCHO(g)", "rev-vdW-DF2": [1.9, 1.9, -2.2, 1.1, 3.4], "r²SCAN+rVV10": [2.05, 2.05, -3.8, -0.2, 2.3], "optB88-vdW": [1.92, 1.92, -2.5, 0.9, 3.3], "RPBE": [1.25, 1.25, 4.7, 6.8, 8.3], "log10_prefactor": 17.8}, {"step": "CH3* → CH2* + H*", "rev-vdW-DF2": [0.31, 1.05, 3.0, 4.7, 5.9], "r²SCAN+rVV10": [0.3, 1.15, 2.0, 3.9, 5.2], "optB88-vdW": [0.3, 1.08, 2.7, 4.5, 5.7], "RPBE": [0.39, 1.14, 2.1, 4.0, 5.3], "bonds_at_the_saddle": "C–H 1.79 Å", "log10_prefactor": 14.0}, {"step": "(MeCp)* + H* → MeCpH*", "rev-vdW-DF2": [0.14, 0.91, 3.7, 5.3, 6.4], "r²SCAN+rVV10": [0.12, 0.97, 3.1, 4.8, 6.0], "optB88-vdW": [0.18, 0.97, 3.1, 4.8, 6.0], "RPBE": [0.29, 0.93, 3.5, 5.1, 6.3], "bonds_at_the_saddle": "C–H 1.46 Å", "log10_prefactor": 13.3}, {"step": "MeCpH* → MeCpH(g)", "rev-vdW-DF2": [1.5, 1.5, 3.3, 6.0, 7.8], "r²SCAN+rVV10": [1.71, 1.71, 1.1, 4.1, 6.2], "optB88-vdW": [1.47, 1.47, 3.7, 6.3, 8.1], "RPBE": [0.06, 0.06, 13.0, 13.1, 13.1], "log10_prefactor": 19.2}, {"step": "2 CH2* → C2H4*", "times": "1/2", "rev-vdW-DF2": [0.09, 0.79, 3.7, 5.2, 6.3], "r²SCAN+rVV10": [0.14, 0.91, 2.4, 4.1, 5.3], "optB88-vdW": [0.16, 0.86, 2.9, 4.5, 5.7], "RPBE": [0.08, 0.9, 2.5, 4.2, 5.4], "bonds_at_the_saddle": "C–C 2.06 Å", "log10_prefactor": 12.1}, {"step": "C2H4* → C2H4(g)", "times": "1/2", "rev-vdW-DF2": [1.25, 1.25, 4.0, 6.3, 7.8], "r²SCAN+rVV10": [1.45, 1.45, 1.9, 4.5, 6.3], "optB88-vdW": [1.18, 1.18, 4.9, 7.0, 8.4], "RPBE": [0.53, 0.53, 11.8, 12.7, 13.1], "log10_prefactor": 17.3}, {"step": "2 H* → H2*", "rev-vdW-DF2": [0.97, 1.3, 0.1, 2.5, 4.1], "r²SCAN+rVV10": [1.15, 1.46, -1.6, 1.0, 2.9], "optB88-vdW": [0.96, 1.33, -0.2, 2.1, 3.8], "RPBE": [0.93, 1.29, 0.2, 2.5, 4.1], "bonds_at_the_saddle": "H–H 1.20 Å", "log10_prefactor": 13.8}, {"step": "H2* → H2(g)", "rev-vdW-DF2": [0.14, 0.14, 13.0, 13.1, 13.1], "r²SCAN+rVV10": [0.17, 0.17, 13.0, 13.1, 13.1], "optB88-vdW": [0.11, 0.11, 13.0, 13.1, 13.1], "RPBE": [-0.06, 0.0, 13.0, 13.1, 13.1], "log10_prefactor": 14.3}]}, {"dose": "SiH2Cl2", "sum": "Zr(cyclo[C(CH2)CHCHCHCH])* + 2 SiH2Cl2(g) → ZrSi2(s) + cyclo[C(CH2)CHCHCHCH](g) + 4 HCl(g)", "steps": [{"step": "Zr(cyclo[C(CH2)CHCHCHCH])* → Zr* + cyclo[C(CH2)CHCHCHCH]*", "rev-vdW-DF2": [1.51, 2.4, -11.8, -7.5, -4.4], "r²SCAN+rVV10": [1.54, 2.57, -13.7, -9.0, -5.7], "optB88-vdW": [1.56, 2.4, -11.9, -7.5, -4.4], "RPBE": [1.79, 2.68, -14.8, -9.9, -6.5], "bonds_at_the_saddle": "Zr–C 2.87 Å", "log10_prefactor": 13.6}, {"step": "cyclo[C(CH2)CHCHCHCH]* → cyclo[C(CH2)CHCHCHCH](g)", "rev-vdW-DF2": [2.32, 2.32, -6.4, -2.2, 0.8], "r²SCAN+rVV10": [2.6, 2.6, -9.3, -4.6, -1.3], "optB88-vdW": [2.25, 2.25, -5.7, -1.6, 1.3], "RPBE": [1.07, 1.07, 6.9, 8.8, 10.1], "log10_prefactor": 18.2}, {"step": "SiH2Cl2(g) → SiH2Cl2*", "times": "2", "rev-vdW-DF2": [-0.47, 0.0, 4.9, 4.9, 4.8], "r²SCAN+rVV10": [-0.46, 0.0, 4.9, 4.9, 4.8], "optB88-vdW": [-0.5, 0.0, 4.9, 4.9, 4.8], "RPBE": [0.2, 0.2, -1.0, -0.4, 0.0]}, {"step": "SiH2Cl2* → SiHCl2* + H*", "times": "2", "rev-vdW-DF2": [-1.22, 0.1, 11.6, 11.8, 11.8], "r²SCAN+rVV10": [-1.39, 0.11, 11.5, 11.6, 11.7], "optB88-vdW": [-1.15, 0.14, 11.2, 11.4, 11.5], "RPBE": [-1.04, 0.16, 11.0, 11.3, 11.4], "bonds_at_the_saddle": "Si–H 1.63 Å", "log10_prefactor": 12.6}, {"step": "SiHCl2* → SiCl2* + H*", "times": "2", "rev-vdW-DF2": [-0.36, 0.43, 9.0, 9.7, 10.1], "r²SCAN+rVV10": [-0.45, 0.49, 8.3, 9.1, 9.7], "optB88-vdW": [-0.3, 0.53, 7.9, 8.8, 9.4], "RPBE": [-0.37, 0.58, 7.3, 8.3, 9.0], "bonds_at_the_saddle": "Si–H 2.02 Å", "log10_prefactor": 13.4}, {"step": "SiCl2* → SiCl* + Cl*", "times": "2", "rev-vdW-DF2": [-0.87, 0.21, 10.0, 10.4, 10.7], "r²SCAN+rVV10": [-0.89, 0.34, 8.7, 9.3, 9.8], "optB88-vdW": [-0.77, 0.26, 9.5, 10.0, 10.3], "RPBE": [-0.78, 0.3, 9.1, 9.6, 10.0], "bonds_at_the_saddle": "Si–Cl 2.30 Å", "log10_prefactor": 12.3}, {"step": "SiCl* → Cl* + Si*", "times": "2", "rev-vdW-DF2": [-0.39, 0.64, 5.8, 7.0, 7.8], "r²SCAN+rVV10": [-0.43, 0.83, 3.8, 5.3, 6.4], "optB88-vdW": [-0.43, 0.59, 6.3, 7.4, 8.2], "RPBE": [-0.15, 0.93, 2.7, 4.4, 5.6], "bonds_at_the_saddle": "Si–Cl 2.58 Å", "log10_prefactor": 12.6}, {"step": "Cl* + H* → HCl*", "times": "4", "rev-vdW-DF2": [2.0, 2.05, -7.4, -3.5, -0.8], "r²SCAN+rVV10": [2.19, 2.24, -9.5, -5.3, -2.3], "optB88-vdW": [1.99, 2.03, -7.3, -3.4, -0.7], "RPBE": [1.85, 1.85, -5.8, -2.2, 0.3], "bonds_at_the_saddle": "Cl–H 1.30 Å", "log10_prefactor": 14.5}, {"step": "HCl* → HCl(g)", "times": "4", "rev-vdW-DF2": [0.23, 0.23, 12.6, 12.9, 13.1], "r²SCAN+rVV10": [0.24, 0.24, 12.5, 12.8, 13.0], "optB88-vdW": [0.25, 0.25, 12.5, 12.8, 13.0], "RPBE": [-0.18, 0.0, 13.0, 13.1, 13.1], "log10_prefactor": 15.0}, {"step": "Zr* → Zr(s)", "reaction_energy_eV": {"rev-vdW-DF2": 0.42, "r²SCAN+rVV10": 0.54, "optB88-vdW": 0.37, "RPBE": 0.44}}, {"step": "1/2 Zr(s) + Si* → 1/2 ZrSi2(s)", "times": "2", "reaction_energy_eV": {"rev-vdW-DF2": -0.78, "r²SCAN+rVV10": -0.8, "optB88-vdW": -0.73, "RPBE": -0.72}}]}]}, "competing_reactions": {"fastest_steps_of_each_reactant_and_ligand": {"Zr(CH3O)(MeCp)2(CH3)*": [{"step": "Zr(CH3O)(MeCp)2(CH3)* → Zr(CH3O)(MeCp)2* + CH3*", "values": "as above"}, {"step": "Zr(CH3O)(MeCp)2(CH3)* → Zr(CH3O)(MeCp)2(CH2)* + H*", "rev-vdW-DF2": [-0.82, 0.75, 6.5, 7.6, 8.5], "r²SCAN+rVV10": [-0.86, 0.85, 5.4, 6.8, 7.7], "optB88-vdW": [-0.86, 0.77, 6.3, 7.4, 8.3], "RPBE": [-0.5, 1.01, 3.7, 5.3, 6.5], "bonds_at_the_saddle": "C–H 1.57 Å", "log10_prefactor": 14.2}, {"step": "Zr(CH3O)(MeCp)2(CH3)* → Zr(CH3O)(MeCp)2(CH3)(g)", "rev-vdW-DF2": [1.42, 1.42, 5.2, 7.6, 9.3], "r²SCAN+rVV10": [1.62, 1.62, 3.0, 5.8, 7.8], "optB88-vdW": [1.5, 1.5, 4.3, 6.9, 8.7], "RPBE": [-0.06, 0.0, 13.0, 13.1, 13.1], "log10_prefactor": 20.1}], "SiH2Cl2*": [{"step": "SiH2Cl2* → SiH2Cl2(g)", "rev-vdW-DF2": [0.47, 0.47, 11.8, 12.5, 12.9], "r²SCAN+rVV10": [0.46, 0.46, 11.8, 12.5, 13.0], "optB88-vdW": [0.5, 0.5, 11.4, 12.1, 12.7], "RPBE": [-0.2, 0.0, 13.0, 13.1, 13.1], "log10_prefactor": 16.6}, {"step": "SiH2Cl2* → SiHCl2* + H*", "values": "as above"}, {"step": "SiH2Cl2* → SiH2Cl* + Cl*", "note": "Its top is the highest of several saddles.", "rev-vdW-DF2": [-1.54, 0.2, 10.3, 10.6, 10.9], "r²SCAN+rVV10": [-1.68, 0.22, 10.1, 10.5, 10.7], "optB88-vdW": [-1.47, 0.24, 9.9, 10.3, 10.6], "RPBE": [-1.26, 0.29, 9.4, 9.9, 10.2], "bonds_at_the_saddle": "Si–Cl 2.07 Å", "log10_prefactor": 12.4}], "CH3*": [{"step": "CH3* → CH2* + H*", "values": "as above"}, {"step": "CH3* → CH3(g)", "rev-vdW-DF2": [2.82, 2.82, -12.3, -7.3, -3.8], "r²SCAN+rVV10": [2.79, 2.79, -12.0, -7.1, -3.6], "optB88-vdW": [2.76, 2.76, -11.7, -6.8, -3.4], "RPBE": [2.29, 2.29, -6.7, -2.7, 0.1], "log10_prefactor": 17.5}], "(MeCp)*": [{"step": "(MeCp)* → cyclo[C(CH2)CHCHCHCH]* + H*", "rev-vdW-DF2": [-0.42, 1.03, 2.6, 4.3, 5.4], "r²SCAN+rVV10": [-0.56, 1.1, 1.9, 3.7, 5.0], "optB88-vdW": [-0.36, 1.11, 1.9, 3.6, 4.9], "RPBE": [-0.27, 1.31, -0.3, 1.9, 3.4], "bonds_at_the_saddle": "C–H 1.68 Å", "log10_prefactor": 13.3}], "CH3O*": [{"step": "CH3O* → CH3* + O*", "rev-vdW-DF2": [-1.37, 1.55, -2.5, 0.3, 2.2], "r²SCAN+rVV10": [-1.42, 1.79, -5.0, -1.8, 0.4], "optB88-vdW": [-1.4, 1.49, -1.8, 0.8, 2.7], "RPBE": [-1.23, 1.59, -2.9, -0.1, 1.9], "bonds_at_the_saddle": "C–O 2.04 Å", "log10_prefactor": 13.9}, {"step": "CH3O* → HCHO* + H*", "values": "as above"}]}, "the_precursor_alone": {"about": "One dose and purge of the precursor on the clean face at 400 °C, in rev-vdW-DF2's simulation.", "gases_given_off_less_taken_up_per_nm2": {"H2(g)": 5.7, "Zr(CH3O)(MeCp)2(CH3)(g)": -1.3, "MeCpH(g)": 0.52, "cyclo[C(CH2)CHCHCHCH](g)": 0.021, "HCHO(g)": 0.011}, "left_on_each_nm2": {"Si*": 5.0, "Zr(cyclo[C(CH2)CHCHCHCH])*": 1.3, "O*": 1.3, "CCC*": 0.86, "cyclo[C(CH)CCHCHCH]*": 0.54, "cyclo[CCCHCHCH]*": 0.27}, "one_of_its_routes": "Zr(CH3O)(MeCp)2(CH3)(g) → Zr(cyclo[C(CH2)CHCHCHCH])* + MeCpH(g) + 2/3 CCC* + 3 H2(g) + O*", "steps": [{"step": "Zr(CH3O)(MeCp)2(CH3)(g) → Zr(CH3O)(MeCp)2(CH3)*", "values": "as above"}, {"step": "Zr(CH3O)(MeCp)2(CH3)* → Zr(CH3O)(MeCp)2* + CH3*", "values": "as above"}, {"step": "Zr(CH3O)(MeCp)2* → Zr(MeCp)2* + CH3O*", "note": "Its lowest proposed path had no saddle. Any further barrier is the height of a pose on that path over the lowest one.", "rev-vdW-DF2": [-0.6, 3.4, 5.0, 6.1], "r²SCAN+rVV10": [-0.65, 0.95, 2.7, 4.4, 5.6], "optB88-vdW": [-0.52, 0.9, 3.2, 4.8, 6.0], "RPBE": [-0.56, 1.05, 1.6, 3.5, 4.9], "log10_prefactor": 12.8}, {"step": "Zr(MeCp)2* → Zr(MeCp)* + (MeCp)*", "note": "Its top is the highest of several saddles.", "rev-vdW-DF2": [-0.33, 1.17, 1.1, 3.2, 4.7], "r²SCAN+rVV10": [-0.33, 1.22, 0.6, 2.8, 4.3], "optB88-vdW": [-0.28, 1.14, 1.5, 3.5, 5.0], "RPBE": [-0.3, 1.18, 1.0, 3.1, 4.6], "bonds_at_the_saddle": "Zr–C 2.52 Å", "log10_prefactor": 13.5}, {"step": "Zr(MeCp)* → Zr(cyclo[C(CH2)CHCHCHCH])* + H*", "values": "as above"}, {"step": "CH3O* → CH3* + O*", "values": "as above"}, {"step": "CH3* → CH2* + H*", "times": "2", "values": "as above"}, {"step": "CH2* → CH* + H*", "times": "2", "rev-vdW-DF2": [-0.38, 0.76, 6.0, 7.2, 8.0], "r²SCAN+rVV10": [-0.44, 4.7, 6.1, 7.1], "optB88-vdW": [-0.32, 0.83, 5.2, 6.6, 7.5], "RPBE": [-0.29, 4.7, 6.1, 7.1], "bonds_at_the_saddle": "C–H 1.63 Å", "log10_prefactor": 13.9}, {"step": "CH* → C* + H*", "times": "4/3", "rev-vdW-DF2": [0.1, 1.62, -3.0, -0.1, 1.9], "r²SCAN+rVV10": [0.07, 1.73, -4.1, -1.1, 1.0], "optB88-vdW": [0.06, 1.6, -2.8, 0.0, 2.0], "RPBE": [0.19, 1.65, -3.4, -0.5, 1.6], "bonds_at_the_saddle": "C–H 1.68 Å", "log10_prefactor": 14.1}, {"step": "CH* + C* → CHC*", "times": "2/3", "rev-vdW-DF2": [0.7, 1.85, -6.5, -3.1, -0.7], "r²SCAN+rVV10": [0.84, 2.13, -9.5, -5.6, -2.8], "optB88-vdW": [0.69, 1.83, -6.3, -2.9, -0.5], "RPBE": [0.7, 1.91, -7.1, -3.6, -1.1], "bonds_at_the_saddle": "C–C 2.25 Å", "log10_prefactor": 13.2}, {"step": "CHC* → C2* + H*", "times": "2/3", "rev-vdW-DF2": [-0.05, 1.24, 1.3, 3.4, 4.9], "r²SCAN+rVV10": [-0.19, 1.27, 1.0, 3.1, 4.7], "optB88-vdW": [-0.07, 1.27, 1.1, 3.2, 4.7], "RPBE": [0.05, 1.32, 0.4, 2.7, 4.3], "bonds_at_the_saddle": "C–H 1.63 Å", "log10_prefactor": 14.3}, {"step": "(MeCp)* + H* → MeCpH*", "values": "as above"}, {"step": "MeCpH* → MeCpH(g)", "values": "as above"}, {"step": "C2* + C* → CCC*", "times": "2/3", "rev-vdW-DF2": [0.04, 1.43, -2.0, 0.6, 2.4], "r²SCAN+rVV10": [0.2, 1.71, -5.0, -1.9, 0.3], "optB88-vdW": [0.09, 1.43, -2.1, 0.5, 2.4], "RPBE": [-0.04, 1.44, -2.2, 0.5, 2.3], "bonds_at_the_saddle": "C–C 1.91 Å", "log10_prefactor": 13.1}, {"step": "2 H* → H2*", "times": "3", "values": "as above"}, {"step": "H2* → H2(g)", "times": "3", "values": "as above"}]}, "by_thermodynamics": {"about": "Each reactant's most favourable overall reaction by itself or with the film, whatever its rate, among the calculated solids and this network's gases, by rev-vdW-DF2's free energy at 300 °C.", "Zr(CH3O)(MeCp)2(CH3)": {"reaction": "29/2 ZrSi2(s) + Zr(CH3O)(MeCp)2(CH3)(g) → 1/2 ZrO2(s) + 15 ZrSi(s) + 14 SiC(s) + 10 H2(g)", "electronic energy, and free energy at 200, 300 and 400 °C with each gas at 1 bar, in eV": {"rev-vdW-DF2": [-6.92, -12.7, -13.47, -14.23], "r²SCAN+rVV10": [-8.97, -14.75, -15.51, -16.28], "optB88-vdW": [-8.27, -14.05, -14.82, -15.59], "RPBE": [-3.07, -8.85, -9.62, -10.38]}, "agreement": "The functionals agree on the sign at 300 °C, where they differ by up to 5.89 eV, or 44% of its mean size."}, "SiH2Cl2": {"reaction": "1/2 ZrSi2(s) + SiH2Cl2(g) → 2 Si(s) + 1/2 ZrCl4(g) + H2(g)", "electronic energy, and free energy at 200, 300 and 400 °C with each gas at 1 bar, in eV": {"rev-vdW-DF2": [-0.41, -0.66, -0.7, -0.75], "r²SCAN+rVV10": [-0.39, -0.64, -0.68, -0.73], "optB88-vdW": [-0.57, -0.82, -0.86, -0.91], "RPBE": [-0.38, -0.63, -0.67, -0.72]}, "agreement": "The functionals agree on the sign at 300 °C, where they differ by up to 0.19 eV, or 26% of its mean size."}}, "decomposition_in_the_gas": {"method": "Single points in Gaussian bases in our DFT code, on PBE0-D3(BJ) structures, for the single steps that a search with the learned potential OrbMol-v2 found likeliest. Saddles have transition-state theory's rates, and bonds that break without one a ceiling, from rejoining at every collision. The rates are for 10 Pa of the vapour in 100 Pa of N2, and are forward ones alone, so less is lost where the products rejoin. Surfaces, chains and routes of several steps aren't counted, and can be far faster. Against 5 measured rates of silanes' and aluminium alkyls' eliminations at high pressure, the rates were off by a mean factor of 18.1 in ωB97M-V, 19.8 in PBE0-D3(BJ) and 86.0 in r²SCAN-D4. As free-energy barriers, in ωB97M-V, 8 differences between them of over 0.2 eV (0.68 on average) were 29% off, and 100% had the right sign. So ωB97M-V missed our pass mark (tenfold, with differences under 50% off and 85% right in sign). No transition metal's rate was checked, nor the slowing at low pressure. These rates aren't in the simulation.", "Zr(CH3O)(MeCp)2(CH3)": {"fastest_at_400_°C": "Zr(CH3O)(MeCp)2(CH3) → Zr(HCHO)(MeCp)2 + CH4", "log10 of the calculated channels' forward rate per second at 200, 300 and 400 °C": {"ωB97M-V": [-4.4, -1.5, 0.6], "PBE0-D3(BJ)": [-2.4, 0.2, 2.0], "r²SCAN-D4": [-1.9, 0.6, 2.4], "ωB97M(2)": [-3.8, -0.9, 1.0]}}, "SiH2Cl2": {"fastest_at_400_°C": "SiH2Cl2 → SiHCl + HCl", "log10 of the calculated channels' forward rate per second at 200, 300 and 400 °C": {"ωB97M-V": [-18.9, -13.3, -9.4], "PBE0-D3(BJ)": [-17.4, -12.1, -8.4], "r²SCAN-D4": [-18.2, -12.7, -8.9], "ωB97M(2)": [-19.7, -14.0, -10.0], "CCSD(T)": [-19.3, -13.6, -9.7]}}}}, "simulated_growth": {"about": "Simulated every 25 °C. Growth is the metal's atoms a nm² in the last cycle, and counts from 0.15. It's unlimited, as in chemical vapour deposition, if it's over 30 or if a dose of the precursor by itself still deposits over a quarter as much after 200 to 1,900 s of it, on the shared steps, which lack any traps or routes that this cycle's add. That deposit may then still be changing, by tenfold or more. What one reactant deposits otherwise is named at about that share, and etching is a net loss of the metal. Such rates assume an endless supply of gas. Self-limited growth needn't be saturated, since the cycle may clear the residues that stop a reactant by itself. A window is where growth is self-limited, the metal's share of the deposit is within 9 at.% of the film's, the precursor doesn't go on depositing with its residues, and no foreign solid is named. One is named only if it's favoured at the end of every dose (in unlimited growth, of the precursor's), among the elements and the incomplete set of compounds, nearly all binary, that were calculated. The face also has to hold over one atom a nm² of each of its foreign elements, even if only in whole ligands, so a solid may be favoured within a window too. Of several, the one that gains most for each of its atoms is named, though another may be more stable. All four functionals put every checked deposition from a halide, a carbonyl or RuO4 too far uphill, by about half of its enthalpy's mean size, so a lack of growth, or etching, may be false even where they agree.", "doubt": "The precursor's carbon has no sink in the model's main runs, so any that stays shuts the face, and limits the growth by assumption. A lack of deposition by the precursor alone, or a window's upper end, is therefore no sign that it's stable. In the other limit, if its carbon can also become graphite with no barrier, which may be too easy, the precursor alone first goes on depositing at 500 °C in rev-vdW-DF2. Only bare C atoms and chains become graphite, so any other fragments can jam the face, and delay that by over 100 K. ", "rev-vdW-DF2": {"outcomes": {"50 to 275 °C": "no growth of ZrSi2, with solid SiC favoured", "300 to 575 °C": "no growth of ZrSi2, with solid C favoured", "600 °C": "no growth of ZrSi2, with solid SiC favoured", "625 °C": "no growth of ZrSi2, with solid C favoured", "650 °C": "no growth of ZrSi2, with solid SiC favoured"}, "°C": [100, 150, 200, 250, 300, 350, 400], "Zr in a cycle": [0, 0, 0, 0, 0, 0, 0], "Si in a cycle": [0, 0, 0, 0, 0, 0, 0], "Zr from the precursor alone, with no sink for its carbon": [0, 0, 0, 0, 0, 0, 0], "Zr from the precursor alone, if its residues can form solids, and its carbon graphite, with no barrier": [0, 0, 0, 0, 0, 0, 0], "still_changing_in_the_last_cycle": "475 °C", "C left in broken ligands by its first dose": [1.3, 9.0, 14, 18, 18, 17, 16], "at_400_°C_where_the_cycles_give_no_growth": {"left_on_each_nm2": {"Si*": 7.5, "CCC*": 2.0, "O*": 1.4, "Zr(cyclo[C(CH2)CHCHCHCH])*": 1.3}, "most_limiting_step": "The face is still slowly filling with O, of which the doses remove less than they bring."}}, "r²SCAN+rVV10": {"outcomes": {"50 to 300 °C": "no growth of ZrSi2, with solid SiC favoured", "325 to 425 °C": "no growth of ZrSi2, with solid C favoured", "450 to 650 °C": "no growth of ZrSi2, with solid SiC favoured"}, "°C": [100, 150, 200, 250, 300, 350, 400], "Zr in a cycle": [0, 0, 0, 0, 0, 0, 0], "Si in a cycle": [0, 0, 0, 0, 0, 0, 0], "Zr from the precursor alone, with no sink for its carbon": [0, 0, 0, 0, 0, 0, 0], "Zr from the precursor alone, if its residues can form solids, and its carbon graphite, with no barrier": [0, 0, 0, 0, 0, 0, 0], "still_changing_in_the_last_cycle": "525 and 625 to 650 °C", "C left in broken ligands by its first dose": [1.5, 5.4, 16, 15, 16, 18, 17], "at_400_°C_where_the_cycles_give_no_growth": {"left_on_each_nm2": {"Si*": 7.4, "Zr(cyclo[C(CH2)CHCHCHCH])*": 1.6, "CCC*": 0.95, "O*": 0.86}}}, "optB88-vdW": {"outcomes": {"50 to 275 °C": "no growth of ZrSi2, with solid SiC favoured", "300 to 375 °C": "no growth of ZrSi2, with solid C favoured", "400 to 625 °C": "no growth of ZrSi2, with solid SiC favoured", "650 °C": "no growth of ZrSi2, with solid C favoured"}, "°C": [100, 150, 200, 250, 300, 350, 400], "Zr in a cycle": [0, 0, 0, 0, 0, 0, 0], "Si in a cycle": [0, 0, 0, 0, 0, 0, 0], "Zr from the precursor alone, with no sink for its carbon": [0, 0, 0, 0, 0, 0, 0], "Zr from the precursor alone, if its residues can form solids, and its carbon graphite, with no barrier": [0, 0, 0, 0, 0, 0, 0], "still_changing_in_the_last_cycle": "475 °C", "C left in broken ligands by its first dose": [1.5, 8.6, 17, 20, 18, 16, 16], "at_400_°C_where_the_cycles_give_no_growth": {"left_on_each_nm2": {"Si*": 6.7, "CCC*": 1.9, "O*": 1.5, "Zr(cyclo[C(CH2)CHCHCHCH])*": 1.4}, "most_limiting_step": "The face is still slowly filling with O, of which the doses remove less than they bring."}}, "RPBE": {"outcomes": {"50 to 275 °C": "no growth of ZrSi2", "300 to 525 °C": "no growth of ZrSi2, with solid SiC favoured", "550 °C": "no growth of ZrSi2, with solid C favoured", "575 °C": "no growth of ZrSi2, with solid SiC favoured", "600 to 650 °C": "no growth of ZrSi2"}, "°C": [100, 150, 200, 250, 300, 350, 400], "Zr in a cycle": [0, 0, 0, 0, 0, 0, 0], "Si in a cycle": [0, 0, 0, 0, 0, 0, 0], "Zr from the precursor alone, with no sink for its carbon": [0, 0, 0, 0, 0, 0, 0], "Zr from the precursor alone, if its residues can form solids, and its carbon graphite, with no barrier": [0, 0, 0, 0, 0, 0, 0], "C left in broken ligands by its first dose": [0, 0, 0, 0.0093, 0.015, 0.02, 0.027], "at_400_°C_where_the_cycles_give_no_growth": {"left_on_each_nm2": {"Si*": 6.6, "C*": 0.4, "Zr(cyclo[C(CH2)CHCHCHCH])*": 0.2, "O*": 0.2}}}, "rev-vdW-DF2, if every adsorbate crowds every other": {"50 to 225 °C": "no growth of ZrSi2, with solid SiC favoured", "250 to 475 °C": "no growth of ZrSi2, with solid C favoured", "500 to 525 °C": "no growth of ZrSi2, with solid ZrO2 favoured", "550 to 650 °C": "no growth of ZrSi2"}, "rev-vdW-DF2, if a metal atom can join or leave the film with one halogen, as at a kink": {"50 to 275 °C": "no growth of ZrSi2, with solid SiC favoured", "300 to 500 °C": "no growth of ZrSi2, with solid C favoured", "525 to 650 °C": "no growth of ZrSi2, with solid SiC favoured"}}, "one_simulated_cycle": {"about": "Cycle 100 of rev-vdW-DF2's simulation at 400 °C, on each nm². Only the largest amounts are given.", "doses": [{"dose": "Zr(CH3O)(MeCp)2(CH3)", "gases_given_off_less_taken_up": {"H2(g)": 0.037}, "left_after_its_purge": {"Si*": 7.5, "CCC*": 2.1, "O*": 1.4, "Zr(cyclo[C(CH2)CHCHCHCH])*": 1.3, "cyclo[CCCHCHCH]*": 0.23, "CHCC*": 0.068}, "change_in_solids": {}}, {"dose": "SiH2Cl2", "gases_given_off_less_taken_up": {"SiH2Cl2(g)": -35, "SiCl2(g)": 35, "H2(g)": 35, "HCl(g)": 0.023}, "left_after_its_purge": {"Si*": 7.5, "CCC*": 2.0, "O*": 1.4, "Zr(cyclo[C(CH2)CHCHCHCH])*": 1.3, "cyclo[CCCHCHCH]*": 0.23, "CHCC*": 0.14}, "change_in_solids": {}}], "atoms_still_piling_up_in_each_cycle": {"Si": 0.0091}}, "simulated_window_up_to_400_°C": {"rev-vdW-DF2": "none", "r²SCAN+rVV10": "none", "optB88-vdW": "none", "RPBE": "none", "agreement": "No functional has one.", "rev-vdW-DF2, if every adsorbate crowds every other": "none", "rev-vdW-DF2, if the steps whose tops weren't found have no barrier": "none", "rev-vdW-DF2, if a metal atom can join or leave the film with one halogen, as at a kink": "none"}}